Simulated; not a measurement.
{"formula": "Ge", "space_group": "Fd-3m", "property": "point defect", "of": {"defect": "B on Ge's site"}, "method": {"name": "HSE06 supercell at one k-point, with the atoms relaxed from where r²SCAN left them after a search in PBEsol, and corrected for its size, with r²SCAN's changes of energy in a larger supercell of 128 atoms", "program": "VASP 6.6.1, with our DFT code for the band gap and the permittivities, and pydefect 0.10.1 for the correction", "known_error": "Only two deep acceptors' levels were checked, which were 0.06 and 0.13 eV deeper than measured; those tests had no larger supercell and no relaxation in the hybrid. This method failed a later check on impurities in Ge, which was that check's only host with a gap under 1 eV. It missed 9 of 19 measured levels, and we allowed at most a fifth. With each missed one put at a band edge, it was off by 31% of the gap on average, and a guess of mid-gap by 24%. That leaves out 11 more, which it hadn't settled or hadn't been run for."}, "notes": ["Only the nearest neighbours are listed, so longer bonds may be left out.", "A shallow level's depth isn't the hybrid's own, since the model takes its mass and permittivity from the study in r²SCAN."], "caution": "Some of these results are doubtful; see the notes after them.", "values": {"host_band_gap_eV": 0.77, "stable_charges": [0, -1], "transition_levels": [{"charges": "0/-1", "above_valence_band_eV": 0.01, "below_conduction_band_eV": 0.75, "kind": "shallow acceptor"}]}, "measured": ["Measured on Ge (diamond, Fd-3m): defect level above the valence band 0.0104 eV (for B, acceptor).", "Measured on Ge (Fd-3m): defect level above the valence band 0.01 eV (for B, acceptor, substitutional).", "Measured on Ge (Fd-3m): defect level above the valence band 0.01 eV (for B, acceptor ionization energy).", "Measured on Ge (Fd-3m): defect level above the valence band 0.0104 eV (for B, 300 K, acceptor)."], "structure": {"origin_choice": 2, "cell": {"a": 5.673}, "sites": [["Ge", "8a", 0.125, 0.125, 0.125]], "relaxed_in": "r²SCAN", "starting_structure": "a measured one from the Crystallography Open Database"}, "ground_state": {"method": "r²SCAN", "program": "our DFT code", "energy_above_hull_meV_per_atom": 0, "magnetic_order": "none"}, "notes_on_the_results": {"notes": ["Charges from +1 to −1 were calculated, in a supercell of 54 atoms whose images lie 12.0 Å apart. There, at one mean-value k-point, away from Γ, VASP relaxed seven defect structures with PBEsol, and then, with r²SCAN, the best at each charge that the defect held. A relaxation stops, often at its first step in the second functional, once it is predicted to gain under 4 meV more in the first or 8 meV in the second, and that gain is counted. One that runs out of steps may have up to 50 meV left. The size correction (after Kumagai and Oba) uses a static permittivity of 17.5. Across a direct gap of only 0.37 eV that permittivity may be too large, and so the correction too small.", "VASP then relaxed the perfect cell and two of the defect's structures in HSE06, on the same lattice. The perfect cell's atoms hardly moved. The valence-band top is the perfect cell's highest level, moved by r²SCAN's step from its k-point to the true top, and the gap of 0.8 eV is HSE06's by our DFT code.", "With r²SCAN, VASP also relaxed the states that are stable or nearly so in a larger supercell, of 128 atoms whose images lie 16.0 Å apart, and corrected them likewise. That changed their energies by −0.07 eV at −1. HSE06 wasn't run in that cell, and its energies at those charges are given the same changes.", "As the Fermi level rises through the gap, the defect's charge goes from 0 to −1. (0/−1) is shallow: no deeper state of its hole was found, and a hydrogen-like model with a calculated band mass of 0.27 free-electron masses binds it by roughly 0.012 eV. No positive state was found to be stable in the gap.", "Counting from the valence-band top, the study from r²SCAN's energies, in the same gap, has (0/−1) shallow, about 0.012 eV from the valence-band top by a hydrogen-like model.", "At a charge of −1, it has 4 Ge at 2.17 Å, where Ge had 4 Ge at 2.46 Å.", "In HSE06 some of the charge is in a band at a charge of 0, so that state is left out.", "The defect's own relaxation in HSE06 gained 0.00 eV at −1.", "These further numbers aren't settled. A state at a charge of 0 isn't counted, since some of the charge is in a band. If it is counted, then by HSE06's own states, at 0 and −1, (0/−1) lies 0.01 eV inside the valence band. The energy of so spread a hole depends on the cell. At its one k-point, the perfect crystal's highest filled level lies 0.22 eV below the valence-band top, and the hole gains up to 0.11 eV by exchange with itself.", "The remaining notes are on the crystal's structure and ground state.", "In r²SCAN, a gap as narrow as this crystal's is often half the real one, or less."]}, "run_times": {"this_property": ["Our DFT code, r²SCAN single point (2 atoms, 6×6×6 k-mesh): 4 s on 4 vCPUs (Intel Xeon).", "Our DFT code, HSE06 single point with band energies (2 atoms, 7×7×7 k-mesh, bands at 3 k-points): 10 s on 16 vCPUs (AMD EPYC).", "Our DFT code, r²SCAN single point with band energies (2 atoms, 7×7×7 k-mesh, bands at 4 k-points): 5 s on 4 vCPUs (Intel Xeon).", "Our DFT code, r²SCAN DFPT Γ-point phonons, permittivity and Born charges with their ground state (2 atoms, 9×9×9 k-mesh, 9×9×9 k-mesh for the density and further k-points of its own for the field's response): 20 s on 4 vCPUs (Intel Xeon).", "pydefect, finite-size charge corrections, 8 runs: 2 to 3 s each on 4 vCPUs (AMD EPYC), summing to 18 s.", "Its runs, timed or not, include those on the perfect crystal, and the semilocal search for the defect's structures."]}}